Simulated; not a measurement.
{"formula": "GeS", "space_group": "Pnma", "property": "a calculation that gave no result", "of": "the electronic and static permittivities, Born charges and optical vibrations at Γ", "method": {"name": "the dielectric response, starting from the crystal as relaxed in HSEsol", "program": "our DFT code", "in_general": "Perturbation theory gives the electronic permittivity and Born charges, without dispersion corrections. Where it can't take the ground state's functional, the crystal is relaxed in another. Harmonic vibrations give the ions' part. Against measurements, r²SCAN's electronic permittivity was typically 5% off (HSE06's 2%), at worst 31% high or 66% low, and the top frequency 3%. Across 120 crystals, r²SCAN's static permittivity was typically 4% off below 20, and 21% above. Our DFT code gives the electrons' response and force constants. A repeat uses VASP. Our own scripts take slopes where VASP gives only forces or Berry phases, impose symmetry and sum rules, find the modes, and apply Gonze and Lee's formulas."}, "notes": ["Its times may leave out other runs that it had begun."], "structure": {"cell": {"a": 10.367, "b": 3.607, "c": 4.29}, "sites": [["Ge", "4c", 0.1218, 0.25, 0.1278], ["S", "4c", 0.3491, 0.25, 0.996]], "relaxed_in": "HSEsol", "starting_structure": "a measured one from the Crystallography Open Database"}, "notes_on_the_results": {"notes": ["It was stopped before it finished."]}, "run_times": {"this_calculation": ["Our DFT code, HSEsol DFPT Γ-point phonons with their ground state (8 atoms, 64 k-points): 6.4 min on 16 vCPUs (Intel Xeon).", "Our DFT code, r²SCAN DFPT Γ-point phonons with their ground state, 2 runs (8 atoms): 68 s (64 k-points) and 2.0 min (189 k-points) on 16 vCPUs (Intel Xeon).", "Our DFT code, HSEsol single point (8 atoms, 60 k-points): 48 s on 16 vCPUs (AMD EPYC).", "Our DFT code, HSEsol DFPT permittivity and Born charges with their ground state (8 atoms, 60 k-points): 17 min on 16 vCPUs (Intel Xeon).", "Our DFT code, HSEsol DFPT permittivity and Born charges with their ground state, unfinished (8 atoms, 216 k-points): 5.0 h on 16 vCPUs (AMD EPYC).", "Together these used 87 vCPU-hours."]}}